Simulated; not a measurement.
{"formula": "Sr2Pd4Sb3As", "space_group": "P-4m2", "property": "electric field gradients and quadrupole couplings", "method": {"name": "r²SCAN", "program": "dft", "known_error": "In our tests on 74 crystals, 83 quadrupole couplings of various elements lay typically 10% from the measured ones, and within 25% four times in five, though small ones can be far off."}, "notes": ["The gradients are for atoms at rest. Vzz is the tensor's principal value of largest size. A coupling is the size of eQVzz/h, for the isotope's tabulated quadrupole moment Q (Stone, IAEA, INDC(NDS)-0833, 2021). A site's number counts its element's sites in the structure's order.", "Spin–orbit coupling is left out, which can move the gradients at and beside Sb. In our tests it moved some heavy elements' by next to nothing, and Bi's in Bi₂Se₃ by over half."], "caution": "Some of these results are doubtful; see the notes after them.", "structure": {"cell": {"a": 4.637, "c": 10.539}, "sites": [["Sr", "2g", 0, 0.5, 0.2516], ["Pd", "1a", 0, 0, 0], ["Pd", "1b", 0.5, 0.5, 0], ["Pd", "2g", 0, 0.5, 0.6191], ["Sb", "1c", 0.5, 0.5, 0.5], ["Sb", "2g", 0, 0.5, 0.8698], ["As", "1d", 0, 0, 0.5]], "relaxed_in": "r²SCAN", "starting_structure": "a calculated one from the Alexandria database"}, "values": {"sites": {"Sr": {"Vzz_1e21_V_per_m2": 0.51, "asymmetry": 0.93, "isotope": "87Sr", "quadrupole_coupling_size_MHz": 3.76, "highest_NQR_line_MHz": 0.58}, "Pd1": {"Vzz_1e21_V_per_m2": null}, "Pd2": {"Vzz_1e21_V_per_m2": null}, "Pd3": {"Vzz_1e21_V_per_m2": null}, "Sb1": {"Vzz_1e21_V_per_m2": -18.3, "asymmetry": 0.0, "isotope": "121Sb", "quadrupole_coupling_size_MHz": 240, "highest_NQR_line_MHz": 71.9}, "Sb2": {"Vzz_1e21_V_per_m2": 3.98, "asymmetry": 0.3, "isotope": "121Sb", "quadrupole_coupling_size_MHz": 52.3, "highest_NQR_line_MHz": 15.4}, "As": {"Vzz_1e21_V_per_m2": -12.4, "asymmetry": 0.0, "Vzz_axis": "along c", "isotope": "75As", "quadrupole_coupling_size_MHz": 93.2, "highest_NQR_line_MHz": 46.6}}}, "ground_state": {"method": "r²SCAN", "program": "dft", "energy_above_hull_meV_per_atom": 12, "magnetic_order": "none"}, "notes_on_the_results": {"notes": ["In 10²¹ V/m², Vzz comes out as +0.43 (asymmetry 0.00) at Pd1, +0.15 (asymmetry 0.00) at Pd2 and −0.64 (asymmetry 0.60) at Pd3. That isn't given as a value, since it's what is left of large parts that cancel, on which our codes have disagreed.", "By Löwdin's projections, As's p orbital along the axis of Vzz holds 1.31 electrons, and the two across it 1.11 each on average. These counts move charge from anions to cations, so they compare only between sites with like neighbours, and to about 0.03 electron. In our tests such counts followed large changes of a gradient, but not always those of about 10%.", "At Sr, Sb1 and Sb2, a coarser mesh of k-points may change the gradient by up to a quarter, or by 0.04 × 10²¹ V/m² where it is small.", "Where the asymmetry is near 1, Vzz's sign and axis say little."]}, "run_times": {"this_property": ["r²SCAN single point with electric field gradients (10 atoms, 1,690 k-points): 33 s on 16 vCPUs (AMD EPYC).", "r²SCAN single point with electric field gradients (10 atoms, 784 k-points): 61 s on 4 vCPUs (AMD EPYC).", "r²SCAN single point (10 atoms, 384 k-points): 64 s on 4 vCPUs (AMD EPYC).", "Together these used 17 vCPU-minutes."]}}